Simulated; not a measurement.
{"material": "amorphous SiO₂/largely crystalline HfO₂ with an oxide layer of 50% Sn and 50% Sr", "family": "dipole layers between amorphous silica and largely crystalline hafnia", "design": {"dopant": "Sr", "codopant": "Sn", "share": 50}, "added_cations_1e14_per_cm2": {"Sn": 3.63, "Sr": 3.63}, "method": "Learned potentials made this structure. NEP89 quenched the two films, and PET-MAD relaxed them, and then, with every mass set to 25 u, melted the middle of the stack at 5000 K, held it at 3200 K for 4.5 ps, cooled it to 1400 K in 9 ps and then to 100 K, and relaxed it. r²SCAN at 500 eV (PAW, Γ point, dipole correction) then relaxed it for up to 12 steps, towards 0.12 eV/Å. Atoms tagged 0 stayed where the potentials put them, and those tagged 2 moved as one body. The undoped stacks' and crystalline oxides' values were calculated beforehand in the DFT code, with the same PAW files. A threshold shift is the vacuum step of a blank, which is the same stack with a layer of HfO₂, less this stack's.", "check_against_measurements": "This method missed its check: for six elements, differences between mean shifts were 0.32 V off, where 0.25 was allowed and predicting no change gives 0.44. That supports a large change's direction, and not its size. The other quantities are unchecked. No measured shift was compared for Sn. Measured with Sr alone, in other stacks: the most negative of five caps of unknown dose (Kirsch et al., Applied Physics Letters, 2008), whose shifts were 0.25 to 0.6 V in size (Sivasubramani et al., VLSI Symposium 2007).", "limits": "There is no silicon channel, gate metal or fixed charge, and the layer was put at the interface by hand. The potentials have no explicit long-range electrostatics. PET-MAD's energies favour large dipoles more than r²SCAN's do, so it probably exaggerates differences between layers. The slab's free faces can set its gap. The melt's height is fixed by an assumed volume for each oxide, which the added thickness mostly repeats.", "note": "This is one small glass. Its step scatters from glass to glass by 0.6 to 1.2 V, depending on the layer, so only the mean of many is a prediction. A state's shares are as the DFT code divides it among the atoms, and another division would give other shares.", "zero_of_the_shifts": "The blank only adds HfO₂ to HfO₂, which should shift nothing, yet its vacuum step lies 0.26 ± 0.05 V from that of the stack with no layer, for an unknown cause. So the zero of these shifts is unsure by about that much, and those from the blank were mostly more negative than the measured ones.", "threshold_shift_of_all_cells_V": {"mean": -0.624, "standard_error": 0.077, "cells": 123, "mean_from_the_stack_with_no_layer": -0.378}, "r2SCAN": {"vacuum_step_hafnia_less_silica_eV": -0.962, "slab_gap_eV": 3.3, "highest_filled_state_shares": {"Si": 0.0, "O": 0.95, "Hf": 0.04, "Sn": 0.0, "Sr": 0.0}, "lowest_empty_state_shares": {"Si": 0.02, "O": 0.59, "Hf": 0.08, "Sn": 0.28, "Sr": 0.04}, "threshold_shift_V": -0.564, "largest_force_left_eV_per_angstrom": 0.516, "dopants": {"Sn": {"effective_coordination_number": 4.78, "oxygen_bond_angstrom": 2.015, "share_of_its_oxygens_on_Si": 0.42, "share_of_its_oxygens_on_Hf": 0.68}, "Sr": {"effective_coordination_number": 4.82, "oxygen_bond_angstrom": 2.479, "share_of_its_oxygens_on_Si": 0.32, "share_of_its_oxygens_on_Hf": 0.74}}, "Si_O_Si_bridges": 42, "oxygens_on_one_Si": 13, "O_O_bonds": 0}, "structure_from_the_learned_potentials": {"cell_angstrom": [10.5, 10.5, 29.0], "elements": "Si Si O O Si O Si O Si Si O O O O O O Si O O Si O O Si O O O O O Si O O O O Si O O Si Si O O Si O Si Si O O Si Si O O O O O O Si O O O O O O O Si O O Si O Si Si O O Si O O O Hf Hf O Hf Hf O Hf Hf O O O O O O Hf O O O O O O O O O Hf Hf O O O Hf Hf O O O Hf O O O O Hf O Hf O O Hf Hf O Hf Hf Hf Hf O O O O O Hf O Hf O O O O O Hf O O O Hf Sn O O O Sn Sn O O Sr O O Sr Sr Sn O O O O Sr O", "tags": "10101111000111100010000110110000000110011110001110101001110001100001000111221222111212212211122122212112111212222121112212112121112222112121112211111111111111111111", "positions_angstrom": [[9.656, 1.929, 11.647], [3.743, 7.962, 6.069], [9.226, 3.506, 14.928], [6.683, 7.696, 7.964], [8.008, 3.223, 16.008], [1.142, 7.731, 9.45], [6.359, 9.458, 13.306], [2.721, 5.633, 9.124], [7.82, 4.75, 7.122], [2.595, 2.684, 7.398], [5.491, 1.182, 6.235], [1.442, 2.061, 14.954], [5.399, 5.378, 12.424], [10.366, 10.061, 15.334], [4.423, 0.894, 10.574], [7.615, 5.301, 8.64], [2.109, 6.927, 8.378], [10.08, 1.79, 8.234], [6.308, 6.772, 10.427], [6.416, 6.373, 8.848], [4.412, 10.348, 8.197], [3.906, 3.559, 7.717], [4.159, 0.345, 6.661], [7.727, 9.559, 12.412], [7.834, 6.123, 12.638], [9.396, 4.462, 6.958], [8.094, 9.138, 17.008], [2.996, 1.291, 12.884], [6.806, 7.455, 6.352], [1.114, 6.364, 7.246], [6.284, 1.548, 8.732], [2.072, 2.208, 8.834], [2.573, 7.153, 5.216], [4.028, 4.717, 8.838], [5.128, 5.672, 8.185], [0.484, 1.62, 10.773], [10.446, 8.843, 9.225], [6.64, 1.864, 7.166], [7.368, 5.939, 6.096], [4.96, 2.833, 12.34], [2.776, 1.237, 14.534], [3.403, 5.883, 20.011], [8.008, 10.055, 10.888], [9.496, 8.738, 6.424], [3.752, 9.564, 5.769], [1.523, 3.654, 6.725], [4.424, 1.268, 12.151], [0.771, 1.312, 9.23], [4.406, 4.158, 10.294], [0.493, 5.216, 5.029], [6.624, 3.451, 15.177], [6.892, 3.44, 6.889], [9.685, 1.148, 13.064], [9.544, 8.254, 7.985], [1.056, 6.641, 5.654], [9.294, 9.16, 10.356], [8.394, 1.146, 10.888], [0.834, 10.198, 9.009], [3.296, 7.754, 7.633], [2.926, 1.389, 6.508], [8.011, 1.134, 6.769], [5.441, 0.229, 12.84], [4.282, 4.292, 11.901], [10.473, 7.84, 5.472], [5.292, 7.533, 5.736], [9.605, 1.288, 6.74], [10.063, 10.273, 6.359], [5.42, 0.359, 9.399], [0.107, 3.94, 6.021], [7.954, 8.522, 5.882], [10.096, 2.412, 5.632], [6.432, 6.642, 12.065], [5.697, 9.298, 20.33], [1.244, 5.178, 15.146], [1.932, 3.946, 22.154], [8.651, 0.445, 23.536], [7.136, 3.985, 19.201], [4.65, 7.451, 21.961], [3.404, 0.447, 23.546], [6.065, 2.197, 22.436], [0.314, 4.337, 17.917], [8.931, 0.586, 19.94], [10.086, 9.185, 17.248], [9.902, 3.949, 21.95], [5.894, 5.37, 20.322], [9.901, 0.448, 21.954], [4.7, 2.201, 23.912], [6.498, 9.623, 14.903], [4.65, 0.451, 21.958], [0.818, 5.697, 22.436], [10.441, 7.524, 15.814], [4.994, 7.255, 17.661], [7.227, 0.438, 18.823], [9.899, 7.448, 21.951], [1.931, 7.449, 22.156], [5.81, 7.954, 12.854], [9.949, 2.2, 23.91], [7.509, 9.198, 23.96], [7.508, 5.693, 23.965], [3.517, 8.528, 17.198], [6.065, 9.197, 22.438], [8.605, 2.657, 19.6], [5.17, 4.263, 18.176], [2.258, 2.198, 23.971], [8.908, 7.318, 20.0], [6.764, 0.106, 16.741], [0.654, 5.745, 20.368], [2.259, 9.198, 23.97], [8.607, 9.205, 20.334], [3.403, 7.448, 23.548], [7.18, 0.447, 22.144], [4.65, 3.955, 21.96], [1.93, 0.448, 22.158], [3.423, 8.564, 19.298], [0.818, 2.197, 22.439], [6.009, 2.5, 20.277], [5.212, 7.375, 19.664], [3.677, 2.065, 19.4], [9.95, 9.194, 23.91], [8.654, 7.444, 23.537], [10.232, 3.937, 19.78], [7.507, 2.195, 23.959], [5.324, 0.671, 19.422], [1.871, 7.289, 19.713], [0.817, 9.197, 22.439], [2.876, 5.855, 14.358], [7.181, 3.947, 22.146], [10.133, 7.383, 18.385], [7.168, 7.248, 19.057], [7.902, 4.24, 17.268], [7.177, 7.445, 22.152], [3.403, 3.947, 23.547], [9.949, 5.695, 23.907], [8.653, 3.945, 23.535], [3.088, 7.621, 15.391], [2.202, 6.791, 17.774], [4.7, 5.698, 23.922], [0.64, 2.234, 20.353], [2.257, 5.698, 23.967], [4.181, 4.012, 19.922], [8.348, 1.569, 16.159], [10.096, 0.315, 18.41], [4.702, 9.2, 23.916], [6.063, 5.695, 22.443], [10.066, 1.537, 14.918], [4.039, 1.874, 15.3], [8.58, 5.215, 19.876], [2.724, 10.146, 14.834], [4.935, 3.303, 16.345], [0.657, 5.956, 16.904], [1.66, 9.372, 17.276], [5.982, 1.95, 17.393], [1.888, 0.425, 19.324], [6.593, 9.896, 10.045], [1.473, 7.313, 13.329], [7.077, 6.916, 16.69], [7.277, 3.66, 12.857], [1.381, 8.685, 14.75], [2.919, 4.733, 12.602], [9.416, 3.49, 11.847], [4.178, 4.881, 15.44], [0.928, 8.951, 20.375], [10.228, 5.547, 13.016], [4.916, 10.092, 17.575]]}, "structure_after_r2SCAN": {"cell_angstrom": [10.5, 10.5, 29.0], "elements": "Si Si O O Si O Si O Si Si O O O O O O Si O O Si O O Si O O O O O Si O O O O Si O O Si Si O O Si O Si Si O O Si Si O O O O O O Si O O O O O O O Si O O Si O Si Si O O Si O O O Hf Hf O Hf Hf O Hf Hf O O O O O O Hf O O O O O O O O O Hf Hf O O O Hf Hf O O O Hf O O O O Hf O Hf O O Hf Hf O Hf Hf Hf Hf O O O O O Hf O Hf O O O O O Hf O O O Hf Sn O O O Sn Sn O O Sr O O Sr Sr Sn O O O O Sr O", "tags": "10101111000111100010000110110000000110011110001110101001110001100001000111221222111212212211122122212112111212222121112212112121112222112121112211111111111111111111", "positions_angstrom": [[9.847, 1.604, 11.83], [3.743, 7.962, 6.069], [9.402, 2.446, 15.202], [6.683, 7.696, 7.964], [8.036, 2.035, 16.071], [1.161, 7.735, 9.445], [6.319, 9.131, 13.245], [2.728, 5.636, 9.135], [7.82, 4.75, 7.122], [2.595, 2.684, 7.398], [5.491, 1.182, 6.235], [1.56, 0.982, 15.248], [5.45, 5.082, 12.376], [10.46, 8.979, 15.113], [4.401, 0.706, 10.559], [7.615, 5.301, 8.64], [2.109, 6.927, 8.378], [10.08, 1.79, 8.234], [6.334, 6.651, 10.439], [6.416, 6.373, 8.848], [4.412, 10.348, 8.197], [3.906, 3.559, 7.717], [4.159, 0.345, 6.661], [7.712, 9.302, 12.396], [7.851, 5.795, 12.614], [9.396, 4.462, 6.958], [8.008, 8.003, 16.726], [3.086, 1.127, 12.968], [6.806, 7.455, 6.352], [1.114, 6.364, 7.246], [6.284, 1.548, 8.732], [2.072, 2.208, 8.834], [2.573, 7.153, 5.216], [4.028, 4.717, 8.838], [5.128, 5.672, 8.185], [0.531, 1.548, 10.741], [10.465, 8.836, 9.212], [6.64, 1.864, 7.166], [7.368, 5.939, 6.096], [5.079, 2.547, 12.214], [2.898, 0.513, 14.487], [3.507, 4.481, 19.936], [8.026, 9.943, 10.936], [9.496, 8.738, 6.424], [3.752, 9.564, 5.769], [1.523, 3.654, 6.725], [4.46, 1.012, 12.143], [0.785, 1.287, 9.202], [4.442, 4.02, 10.215], [0.493, 5.216, 5.029], [6.833, 2.512, 15.012], [6.892, 3.44, 6.889], [10.167, 0.51, 12.968], [9.544, 8.254, 7.985], [1.056, 6.641, 5.654], [9.331, 9.13, 10.352], [8.438, 1.022, 11.124], [0.845, 10.181, 8.938], [3.296, 7.754, 7.633], [2.926, 1.389, 6.508], [8.011, 1.134, 6.769], [5.437, -0.079, 12.784], [4.372, 3.992, 11.816], [10.473, 7.84, 5.472], [5.292, 7.533, 5.736], [9.605, 1.288, 6.74], [10.063, 10.273, 6.359], [5.45, 0.315, 9.385], [0.107, 3.94, 6.021], [7.954, 8.522, 5.882], [10.096, 2.412, 5.632], [6.465, 6.358, 12.05], [5.799, 7.818, 20.312], [1.561, 4.216, 15.196], [2.002, 2.526, 22.092], [8.722, -0.975, 23.474], [7.202, 2.617, 19.096], [4.72, 6.031, 21.899], [3.475, -0.973, 23.484], [6.136, 0.777, 22.374], [0.397, 3.096, 17.876], [8.91, -0.852, 19.878], [9.961, 7.894, 16.872], [9.973, 2.529, 21.888], [5.968, 3.937, 20.268], [9.972, -0.972, 21.892], [4.771, 0.78, 23.85], [6.424, 9.207, 14.837], [4.721, -0.969, 21.896], [0.889, 4.277, 22.374], [10.144, 6.137, 15.66], [5.066, 5.991, 17.633], [7.133, -0.834, 18.837], [9.97, 6.028, 21.889], [2.001, 6.029, 22.094], [5.796, 7.647, 12.798], [10.019, 0.78, 23.848], [7.579, 7.778, 23.898], [7.578, 4.273, 23.903], [3.647, 7.306, 17.286], [6.136, 7.777, 22.376], [8.672, 1.281, 19.455], [5.122, 2.946, 18.123], [2.328, 0.777, 23.91], [9.005, 5.942, 19.927], [6.776, -0.891, 16.736], [0.705, 4.419, 20.284], [2.33, 7.778, 23.909], [8.579, 7.805, 20.333], [3.474, 6.027, 23.486], [7.251, -0.973, 22.082], [4.721, 2.535, 21.898], [2.001, -0.973, 22.096], [3.493, 7.314, 19.345], [0.888, 0.777, 22.378], [6.008, 1.115, 20.202], [5.333, 5.922, 19.639], [3.686, 0.602, 19.468], [10.02, 7.773, 23.848], [8.725, 6.024, 23.475], [10.285, 2.573, 19.696], [7.578, 0.775, 23.897], [5.268, -0.823, 19.594], [2.023, 5.909, 19.733], [0.887, 7.776, 22.377], [3.072, 5.067, 14.392], [7.251, 2.527, 22.084], [9.941, 6.134, 18.16], [7.231, 5.846, 19.016], [7.971, 3.2, 17.263], [7.248, 6.025, 22.09], [3.474, 2.527, 23.485], [10.02, 4.274, 23.845], [8.724, 2.524, 23.473], [3.512, 6.83, 15.335], [2.126, 5.7, 17.726], [4.771, 4.278, 23.86], [0.706, 0.863, 20.271], [2.328, 4.278, 23.905], [4.237, 2.54, 19.881], [8.53, 0.381, 16.096], [10.039, -1.221, 18.344], [4.773, 7.78, 23.855], [6.134, 4.275, 22.382], [10.195, 0.562, 14.916], [4.142, 0.928, 15.43], [8.644, 3.834, 19.857], [2.927, 9.435, 14.18], [5.137, 2.419, 16.17], [0.558, 4.753, 16.856], [1.741, 8.207, 16.877], [6.544, 1.164, 17.077], [1.826, -0.933, 19.17], [6.654, 9.88, 10.011], [1.688, 6.569, 13.503], [7.234, 5.638, 16.65], [7.337, 3.282, 12.798], [1.776, 8.014, 14.803], [2.985, 4.24, 12.536], [9.593, 3.101, 12.29], [4.572, 4.088, 15.287], [0.952, 7.517, 20.299], [10.222, 5.208, 13.318], [4.9, 9.02, 17.61]]}, "run_times": ["melt and quench of 2 cells with the learned potential PET-MAD, 64 runs (164 atoms): 2,154 to 6,388 s each on 4 vCPUs (AMD EPYC, Intel Xeon).", "r²SCAN relaxation, 127 runs (164 atoms): 113 to 1,072 s each on 16 vCPUs (AMD EPYC, Intel Xeon).", "HSE06 single point, 3 runs (164 atoms): 432 to 1,224 s each on 16 vCPUs (AMD EPYC, Intel Xeon)."]}